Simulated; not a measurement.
{"formula": "Nd3Pd6Sb5", "space_group": "Pmmn", "property": "orbital make-up of the electronic states", "method": {"name": "r²SCAN, with Löwdin's projections of the states", "program": "our DFT code", "known_error": "In our tests on 61 crystals, our DFT code and VASP agreed within 0.05 eV on a centre and 1 point on a share nine times in ten, but another choice of orbitals often changes a share by 10 to 60% of itself, and typically moves a centre by 0.1 eV, or by 0.3 for an early metal's d and 0.7 for a metal's p."}, "notes": ["Our DFT code projects the states on free atoms' orbitals, made orthogonal by Löwdin's method, and our own script averages over energy, so counts and shares are approximate.", "A shell's centre is the mean energy of the middle 80% of its filled states, over all its element's atoms, and its marks are the means around their 10% and 90% points. Its count includes its share of the bonds, so a formally empty shell has one too.", "Energies are from the Fermi level, and states are counted down to −12 eV, or −17 for Nd 5d, Sb 5s and Sb 5p. A shell may have gaps between its marks, so its centre is a mean and needn't be a level. Weight in a distant band can pull a mark far out, and the centre too.", "Densities of states are of both spins, and are converged to about 5%, except beside narrow peaks and in dips. Those at the Fermi level are averaged over about 0.1 eV, so beside a steep edge they take in its tail.", "The rest of the states lies in shells that aren't named, such as most elements' outer s, or in no orbital, as between the atoms. Most metals' empty p shells aren't projected on, so their neighbours' counts and shares take in part of that weight.", "The d shell of Nd is wide enough to take in part of the neighbours' states, so its weight in the filled states and at the Fermi level can be too high.", "These states are calculated without spin–orbit coupling, which would split Sb 5p.", "The remaining notes are on the crystal's structure and ground state.", "Nd is calculated as trivalent, with its 4f electrons held in the core, so their moment and levels are left out. Its PAW file is pslibrary's, regenerated with an added f projector that was set by agreement with VASP.", "The ground state's values with spin–orbit coupling are our DFT code's without it, plus the changes that VASP finds in r²SCAN, since our DFT code can't add it with our PAW files that hold 4f electrons in the core."], "values": {"filled_shells": {"Nd 5d": {"electrons_per_atom": 2.2, "centre_eV": -2.47, "lower_mark_eV": null, "upper_mark_eV": -0.4}, "Pd 4d": {"electrons_per_atom": 9.4, "centre_eV": -3.23, "lower_mark_eV": -4.8, "upper_mark_eV": -1.5}, "Sb 5s": {"electrons_per_atom": 1.5, "centre_eV": -9.98, "lower_mark_eV": -10.8, "upper_mark_eV": -5.1}, "Sb 5p": {"electrons_per_atom": 3.5, "centre_eV": -3.44, "lower_mark_eV": -5.4, "upper_mark_eV": -0.7}}, "states_at_the_fermi_level_per_eV_per_atom": 0.42, "mean_states_per_eV_per_atom_in_ranges_from_the_fermi_level": {"−1.5 to 0 eV": 0.62, "−0.3 to 0 eV": 0.47, "0 to 0.3 eV": 0.39, "0 to 1.5 eV": 0.34}, "shares_at_the_fermi_level_percent": {"Sb 5p": 34, "Nd 5d": 30, "Pd 4d": 26, "Sb 5s": 2, "the rest": 7}, "states_at_the_fermi_level_per_eV_per_atom_of_its_element": {"Nd 5d": 0.58, "Pd 4d": 0.26, "Sb 5s": 0.028, "Sb 5p": 0.4}}, "structure": {"origin_choice": 2, "cell": {"a": 4.447, "b": 13.443, "c": 10.211}, "sites": [["Nd", "2a", 0.25, 0.25, 0.2434], ["Nd", "4e", 0.25, 0.5765, 0.2462], ["Pd", "2b", 0.25, 0.75, 0.0138], ["Pd", "2b", 0.25, 0.75, 0.4776], ["Pd", "4e", 0.25, 0.0876, 0.9931], ["Pd", "4e", 0.25, 0.5681, 0.606], ["Sb", "2a", 0.25, 0.25, 0.8359], ["Sb", "4e", 0.25, 0.1229, 0.5218], ["Sb", "4e", 0.25, 0.5865, 0.8612]], "relaxed_in": "r²SCAN", "starting_structure": "a calculated one from the Materials Project"}, "ground_state": {"method": "r²SCAN", "program": "our DFT code", "energy_above_hull_meV_per_atom": 0, "magnetic_order_without_4f_moments": "none"}, "notes_on_the_results": {"notes": ["Part of Nd 5d lies far down, among the s bands, which pull its lower mark down to −7.3 eV, so that isn't given as a value.", "Within 1.5 eV of the Fermi level the density of states, per eV and atom and averaged over about 0.1 eV, is highest (0.78) at −1.30 eV. Within 1.5 eV of the Fermi level it is lowest (0.27) at +0.45 eV."]}, "run_times": {"this_property": ["Our DFT code, r²SCAN single point with density of states (28 atoms, 96 k-points, 525-point k-mesh for the density of states): 8.0 min on 16 vCPUs (Intel Xeon)."]}}